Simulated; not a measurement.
{"material": "amorphous Si₅₁Sr₃₀Zr₁₉ oxynitride with 19% N", "nominal_atomic_percent": {"N": 11.56, "O": 49.27, "Si": 19.98, "Sr": 11.75, "Zr": 7.44}, "how_its_cells_were_made": "The learned potential PET-MAD-S 1.6 cooled 6 melts of about 102 atoms (starting temperature 3800 to 4400 K) at 83 to 97 K/ps, with its pressure corrected to DFT's, to 45% of their starting temperature, and then to 300 K in a few ps. VASP, in r²SCAN+rVV10 without spin, then relaxed each glass's atoms and volume at 0 K. Springs kept the hot anions from pairing. So fast a quench leaves more disorder than a real glass has, and the composition may really crystallise or unmix.", "cell": "Number 3 of 6. One cell's values scatter about the glass's.", "atoms_in_the_cell": {"N": 12, "O": 50, "Si": 20, "Sr": 12, "Zr": 8}, "structure": {"method": "A learned potential's quench, last relaxed in r²SCAN+rVV10 by our DFT code.", "cubic_cell_side_angstrom": 11.357, "positions_angstrom": {"N": [[10.85, 2.66, 5.35], [3.86, 5.35, 4.46], [4.83, 3.23, 0.79], [6.15, 1.86, 7.47], [2.99, 4.75, 1.84], [1.58, 7.06, 5.25], [10.7, 8.43, 3.63], [0.19, 4.41, 1.7], [5.52, 4.6, 7.03], [8.7, 2.32, 3.46], [6.0, 1.28, 10.32], [7.67, 2.11, 0.97]], "O": [[4.1, 2.28, 3.82], [8.93, 8.7, 5.81], [9.32, 10.83, 3.97], [8.74, 6.09, 6.51], [10.82, 11.2, 9.31], [9.28, 4.98, 4.2], [10.6, 3.1, 10.98], [5.57, 0.61, 1.4], [7.51, 3.86, 8.72], [7.87, 3.58, 6.04], [1.99, 9.06, 3.5], [3.14, 9.11, 9.37], [5.01, 7.43, 10.31], [2.9, 8.34, 0.56], [6.88, 10.53, 7.74], [5.97, 7.19, 1.44], [1.28, 6.82, 2.57], [0.99, 8.55, 7.56], [7.41, 8.63, 10.96], [6.57, 7.64, 6.82], [3.57, 7.28, 6.96], [1.45, 1.85, 7.36], [8.73, 1.0, 7.26], [7.19, 0.48, 5.35], [7.8, 10.61, 1.59], [8.43, 10.99, 10.19], [10.12, 5.84, 11.02], [3.62, 11.11, 3.97], [4.95, 9.79, 11.17], [1.26, 4.67, 4.01], [6.85, 5.79, 4.77], [7.34, 6.23, 10.72], [11.12, 0.22, 5.99], [1.91, 1.48, 4.86], [8.83, 7.87, 8.3], [10.31, 0.07, 0.57], [2.2, 4.63, 6.56], [6.67, 4.13, 2.69], [10.17, 9.0, 10.77], [9.02, 4.33, 1.55], [2.19, 2.76, 11.28], [2.74, 9.55, 6.01], [4.15, 0.26, 8.54], [1.37, 0.0, 11.23], [4.56, 8.74, 4.26], [2.26, 1.18, 2.16], [3.22, 4.98, 10.49], [10.95, 1.7, 2.43], [7.92, 8.64, 3.47], [4.12, 2.83, 8.93]], "Si": [[6.0, 1.98, 0.55], [7.15, 0.53, 6.99], [9.27, 9.11, 4.17], [8.18, 5.06, 5.38], [0.66, 1.59, 5.97], [6.35, 7.41, 11.28], [8.18, 7.59, 6.8], [9.97, 10.63, 10.52], [2.89, 1.19, 3.61], [3.23, 9.6, 4.46], [2.25, 5.42, 5.17], [1.46, 5.17, 2.41], [6.79, 3.51, 7.33], [5.11, 1.53, 8.86], [3.86, 8.63, 10.68], [2.14, 8.02, 6.6], [7.93, 3.23, 2.21], [3.3, 3.93, 0.34], [0.85, 7.82, 3.88], [10.35, 4.45, 0.52]], "Sr": [[5.43, 4.91, 9.6], [4.92, 9.33, 7.74], [3.76, 2.73, 6.39], [3.84, 7.28, 2.44], [0.78, 9.25, 1.1], [1.79, 10.92, 8.53], [3.6, 0.54, 11.36], [10.25, 9.86, 7.45], [7.97, 6.47, 2.62], [8.7, 2.06, 9.65], [6.25, 10.47, 3.54], [1.79, 3.85, 8.88]], "Zr": [[6.74, 10.72, 11.27], [9.27, 1.22, 5.31], [10.58, 3.51, 3.56], [9.08, 0.65, 2.14], [5.18, 6.2, 5.98], [0.67, 1.64, 0.73], [9.0, 7.37, 10.22], [4.65, 3.99, 2.97]]}}, "density": {"method": "The volume that VASP's r²SCAN+rVV10 gave after the learned potential's quench.", "known_error": "It was 4% from the measured density (root mean square) in 45 oxide glasses and dense films.", "g_per_cm3": 3.75}, "thermal_conductivity": {"method": "Calculated by the harmonic theory of Allen and Feldman, in r²SCAN+rVV10 without spin, by our plane-wave PAW DFT code. That relaxed the cell's atoms again at its volume, to 0.003 eV/Å, and found its force constants by perturbation theory, at 500 eV and Γ. They were interpolated to 4×4×4 wavevectors, with the long-ranged forces of the Born charges. A mode's diffusivity sums its couplings to the others by the heat flux, and we gave that sum's delta function a Gaussian's standard deviation of 1.2 meV, which is four spacings of the lower half of the modes. The modes have Bose–Einstein statistics, and the structure is frozen at every temperature. Anharmonicity, the long free paths of sound waves, any electrons' heat and a film's interfaces are left out.", "known_error": "It usually reads low, and it failed its check on films. For about 55 bulk oxide glasses at room temperature, it gave a median 0.8 of the measured value, and 0.65 to 1.1 for eight in ten. About a quarter of those were measured as diffusivities, which we multiplied by our own heat capacities. For 19 oxide and nitride films the median was 0.8 too, but that range was 0.5 to 1.6, and it predicted the changes between one laboratory's films no better than assuming none. In–Zn and In–Ga–Zn oxides read 0.45 to 0.75, and no oxide of Hf or Zr could be checked. Other temperatures are nearly unchecked, and the cold values can be much lower still, as Si₃N₄'s was at 100 K.", "at_300_k_w_per_m_k": 0.603, "along_x_y_and_z_at_300_k_w_per_m_k": [0.656, 0.618, 0.536], "by_temperature_w_per_m_k": {"100 K": 0.332, "150 K": 0.438, "200 K": 0.511, "250 K": 0.563, "300 K": 0.603, "400 K": 0.658, "500 K": 0.692, "600 K": 0.714}}, "dielectric_response": {"method": "Perturbation theory in r²SCAN+rVV10 by our DFT code, on a shifted 2×2×2 mesh, with the ions' part from the harmonic modes at Γ. One soft mode can dominate that part in a cell.", "known_error": "These weren't themselves checked against measurements. In 356 oxide cells both constants were a median 2% above those of a method in VASP, whose static constant erred by about 25% against measured oxides. That one was 1.6 to 1.8 times too high for five of nine films with much La or Zr, and only 0.4 to 0.6 of the four highest measured constants, those of Nb₂O₅, SrTa₂O₆, LaLuO₃ and a bismuth borate.", "electronic_dielectric_constant": 3.22, "static_dielectric_constant": 9.44, "mean_born_charges_e": {"N": -2.4, "O": -1.99, "Si": 3.18, "Sr": 2.5, "Zr": 4.35}}, "run_times": ["r²SCAN+rVV10 relaxation, perturbation theory with a field and Allen–Feldman sums in our DFT code (102 atoms): 605 s on 16 vCPUs (AMD EPYC)."]}